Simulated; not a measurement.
{"case": "Si in place of Ge at the interface of GeO₂ on Ge(111)", "method": "The results below are calculated by density functional theory, and not measured. Each follows the name of its functional. The learned potential PET-MAD relaxed 280 starting structures. From its lowest, r²SCAN in our DFT code (PAW, 500 eV, Gaussian smearing of 0.1 eV) relaxed 11 to 0.02 eV/Å on a shifted 3×3 k-mesh, and gave the listed sites' values on 6×6. The slab has a dipole correction. Its two ends are held, at the distance that PET-MAD's relaxation or else the clean cell gave, unless r²SCAN's stress across it was over 0.3 GPa and so reset that. HSE06, also in our DFT code, ran on the whole cell at r²SCAN's structures. Its value is its difference from r²SCAN on 3×3, added to r²SCAN's. Taking that on 2×2 instead moves the energies and shifts that are given by up to 0.01 eV. A site has spin only where a moment is given. Nothing has spin–orbit coupling.", "check_against_measurements": "This method failed its check against measurements: at Si/SiO₂, r²SCAN missed six segregation energies from silicon's interior by 0.46 eV (root mean square), binding all five donors and acceptors 0.4 to 0.5 eV too weakly, and HSE06 did no better. Four energies that involve the oxide's interior put the dopant 2.5 to 4.6 eV too high there, and five potential steps missed measured changes in the band offset, mostly at unknown densities of dopant, by 1.06 eV, against 0.64 eV for guessing no change. No measurement tested the offsets themselves, which site is lowest, or any interface but SiO₂ on Si and on SiC.", "numerical_checks": "In 13 cases at insulators, r²SCAN single points in VASP came within 0.06 eV of our DFT code's for one segregation energy each and any shift, and a finer k-mesh moved those by up to 0.03 eV. A longer search found one lower site for that energy, of N by 0.18 eV, and a form of Se in Si that only a dense sheet can take.", "limits": "This is one ordered interface at 0 K, with one dopant atom in each cell. It has no steps, dislocations, vacancies, clusters or second phases, which can dominate a real sample, and nothing tests whether so much of the dopant would dissolve.", "interface": "Calculated figures here are r²SCAN's, unless another method is named. The slab has 31 Å of Ge(111), at r²SCAN's lattice constant (a = 5.676 Å), under 16 Å of GeO₂. The oxide is one small network of GeO₄ tetrahedra, of about 3.8 g/cm³ on average, which stands in for the glass but repeats with the cell. The middle of its widest cage is about 2.7 Å from the nearest atom. No bond dangles, and hydrogen closes both outer faces. The cell has four Ge atoms that bond both to O and to the semiconductor, with which they are counted. They lie in one plane, and each has one O neighbour. It is from 96 networks that were annealed by switching bonds under a model of springs. Of the denser ones, the learned potential PET-MAD picked and annealed four of low energy, and r²SCAN's energies chose among those. A real interface has many local structures, and this is only one. It was relaxed in r²SCAN with its top free, and its outer atoms at both ends are held from then on. Two dozen coolings of 3 ps with PET-MAD, which began at 700 to 1900 K, all returned to it.", "definitions": "The segregation energy is that of the cell with Si on the lowest site found at the interface, less that with it on the lowest found in one side's interior, both in place of Ge. It is negative where the dopant prefers the interface, which reaches from about 4.4 Å under the boundary to 4.0 Å over it. The boundary is the height at which Ge, below, meets GeO₂. The energies in sites count from that lowest site at the interface. Every cell is neutral and has one dopant, so in an interior too the dopants form a sheet. Its carriers can pass to the other side, 1 to 2 nm away, so that reference isn't a bulk crystal's at a set Fermi level. The shift, or potential step, is the rise that the dopant gives to the bands of GeO₂ against those of Ge, from the electrostatic potential at each side's deep atoms. Si was also tried in place of O or as an interstitial, with DFT only where the potential put that near the lowest. Sites that replace different atoms are compared at the chemical potentials that the crystals Ge and GeO₂ set, which is the oxygen-poor limit, with silica or germania in the quartz form.", "warnings": ["There is no value at a lower density, so how far the results are from a lone dopant's is untested."], "dopant_density_in_1e14_per_cm2": 1.79, "segregation_energy_eV": {"from the interior of Ge": {"r2SCAN": -3.75, "HSE06": -3.7}, "from the interior of GeO₂": {"r2SCAN": null, "HSE06": null}}, "potential_step_eV": {"r2SCAN": 0.1, "HSE06": 0.11}, "lowest_site_at_the_interface": {"relaxed_in": "r2SCAN", "place": "the interface", "sort": "in place of Ge", "height_over_the_boundary_A": 2.3, "neighbours": "4 O at 1.61 to 1.64 Å", "replaces_atom": 96}, "partition_energy_eV": {"inside GeO₂ less inside Ge": {"r2SCAN": null, "HSE06": null}}, "sites": [{"relaxed_in": "r2SCAN", "place": "the interior of Ge", "sort": "in place of Ge", "height_over_the_boundary_A": -13.9, "neighbours": "4 Ge at 2.41 to 2.42 Å", "replaces_atom": 36, "counts_as_the_interface": false, "energy_eV": {"r2SCAN": 3.75, "HSE06": 3.7}}, {"relaxed_in": "r2SCAN", "place": "the sixth atomic layer of Ge", "sort": "in place of Ge", "height_over_the_boundary_A": -8.2, "neighbours": "4 Ge at 2.40 to 2.42 Å", "replaces_atom": 24, "counts_as_the_interface": false, "energy_eV": {"r2SCAN": 3.74}}, {"relaxed_in": "r2SCAN", "place": "the third atomic layer of Ge", "sort": "in place of Ge", "height_over_the_boundary_A": -4.2, "neighbours": "4 Ge at 2.35 to 2.41 Å", "replaces_atom": 10, "counts_as_the_interface": true, "energy_eV": {"r2SCAN": 3.71}, "potential_step_eV": {"r2SCAN": -0.02}}, {"relaxed_in": "r2SCAN", "place": "the first atomic layer of Ge", "sort": "in place of Ge", "height_over_the_boundary_A": -0.9, "neighbours": "1 O at 1.62 Å and 3 Ge at 2.40 to 2.42 Å", "replaces_atom": 3, "counts_as_the_interface": true, "energy_eV": {"r2SCAN": 2.84}, "potential_step_eV": {"r2SCAN": -0.21}}, {"relaxed_in": "r2SCAN", "place": "the interface", "sort": "in place of Ge", "height_over_the_boundary_A": 1.8, "neighbours": "4 O at 1.63 to 1.64 Å", "replaces_atom": 87, "counts_as_the_interface": true, "energy_eV": {"r2SCAN": 0.21}, "potential_step_eV": {"r2SCAN": 0.02}}, {"relaxed_in": "r2SCAN", "place": "the interface", "sort": "in place of Ge", "height_over_the_boundary_A": 2.3, "neighbours": "4 O at 1.61 to 1.64 Å", "replaces_atom": 96, "counts_as_the_interface": true, "energy_eV": {"r2SCAN": 0.0, "HSE06": 0.0}, "potential_step_eV": {"r2SCAN": 0.1, "HSE06": 0.11}}, {"relaxed_in": "r2SCAN", "place": "the interior of GeO₂", "sort": "in place of Ge", "height_over_the_boundary_A": 7.3, "neighbours": "4 O at 1.62 to 1.64 Å", "replaces_atom": 85, "counts_as_the_interface": false, "energy_eV": {"r2SCAN": 0.05}}, {"relaxed_in": "r2SCAN", "place": "the interior of GeO₂", "sort": "in place of Ge", "height_over_the_boundary_A": 10.0, "neighbours": "4 O at 1.61 to 1.64 Å", "replaces_atom": 88, "counts_as_the_interface": false, "energy_eV": {"r2SCAN": 0.02, "HSE06": 0.03}}], "change_in_an_electrons_potential_energy": {"about": "In r²SCAN, with the dopant on that lowest site: the median over the other atoms in slices of 4 Å, against the deep atoms of Ge.", "height_over_the_boundary_A": [-31, -26, -22, -18, -14, -10, -6, -2, 2, 6, 10, 14], "eV": [0.0, 0.0, 0.0, 0.0, 0.0, 0.0, 0.0, 0.0, 0.05, 0.1, 0.1, 0.1]}, "why_null": ["For r²SCAN's segregation energy from GeO₂, HSE06's segregation energy from GeO₂, r²SCAN's partition energy and HSE06's partition energy: such values for the interior of SiO₂ missed measurements by 2.5 eV or more, so the calculated energies in the oxide are given only in sites."], "structures": {"about": "Cartesian positions in Å, both relaxed in r²SCAN. The doped one has the lowest site at the interface, and began from PET-MAD's relaxed structure. Atoms count from 1.", "cell": [[8.0271, 0.0, 0.0], [-4.0135, 6.9517, 0.0], [0.0, 0.0, 63.1254]], "boundary_z": 39.14, "held_atoms": [73, 74, 75, 76, 77, 78, 79, 80, 81, 82, 83, 84, 92, 93, 99, 102, 104, 105, 106, 107, 124, 128, 132, 133, 143], "clean": ["Ge 3.989 6.809 38.329", "Ge 2.090 3.578 38.318", "Ge -1.984 3.490 38.192", "Ge 0.018 6.885 38.303", "Ge 0.041 4.616 37.440", "Ge 4.060 4.595 37.314", "Ge 6.041 1.121 37.573", "Ge 1.992 1.168 37.739", "Ge 0.032 4.603 35.006", "Ge 4.028 4.623 34.913", "Ge 6.031 1.146 35.096", "Ge 2.008 1.149 35.202", "Ge 4.006 2.269 34.249", "Ge 2.009 5.803 34.192", "Ge -1.971 5.813 34.237", "Ge 0.023 2.275 34.252", "Ge 4.017 2.280 31.787", "Ge 2.015 5.793 31.746", "Ge -1.982 5.802 31.778", "Ge 0.021 2.286 31.792", "Ge 4.031 6.937 30.941", "Ge 2.018 3.460 30.967", "Ge 6.032 3.462 30.998", "Ge 0.011 6.940 30.919", "Ge 4.028 6.940 28.489", "Ge 2.018 3.461 28.506", "Ge 6.032 3.463 28.527", "Ge 0.010 6.941 28.473", "Ge 0.008 4.617 27.683", "Ge 4.026 4.619 27.686", "Ge 6.033 1.154 27.678", "Ge 2.015 1.152 27.667", "Ge 0.008 4.620 25.224", "Ge 4.025 4.621 25.227", "Ge 6.031 1.153 25.221", "Ge 2.015 1.151 25.213", "Ge 4.022 2.309 24.398", "Ge 2.015 5.784 24.410", "Ge -1.999 5.783 24.403", "Ge 0.007 2.309 24.393", "Ge 4.021 2.310 21.941", "Ge 2.014 5.785 21.949", "Ge -2.000 5.784 21.945", "Ge 0.006 2.310 21.938", "Ge 4.019 6.944 21.124", "Ge 2.013 3.470 21.123", "Ge 6.025 3.470 21.120", "Ge 0.006 6.944 21.125", "Ge 4.018 6.945 18.666", "Ge 2.012 3.471 18.665", "Ge 6.024 3.471 18.663", "Ge 0.005 6.946 18.667", "Ge 0.003 4.630 17.845", "Ge 4.016 4.630 17.844", "Ge 6.023 1.154 17.846", "Ge 2.010 1.154 17.847", "Ge 0.002 4.631 15.387", "Ge 4.016 4.631 15.387", "Ge 6.023 1.155 15.388", "Ge 2.009 1.155 15.389", "Ge 4.014 2.315 14.568", "Ge 2.008 5.791 14.567", "Ge -2.006 5.791 14.568", "Ge 0.001 2.315 14.569", "Ge 4.014 2.316 12.113", "Ge 2.007 5.792 12.112", "Ge -2.006 5.792 12.112", "Ge 0.001 2.316 12.113", "Ge 4.013 6.951 11.293", "Ge 2.006 3.475 11.294", "Ge 6.019 3.475 11.294", "Ge -0.001 6.951 11.293", "Ge 0.000 0.000 8.849", "Ge 2.007 3.476 8.849", "Ge -2.007 3.476 8.849", "Ge 4.014 0.000 8.849", "Ge 0.000 4.634 8.030", "Ge 4.014 4.634 8.030", "Ge 6.020 1.159 8.030", "Ge 2.007 1.159 8.030", "H 0.000 4.634 6.500", "H 4.014 4.634 6.500", "H 6.020 1.159 6.500", "H 2.007 1.159 6.500", "Ge 0.819 3.302 46.468", "Ge -0.225 0.699 51.177", "Ge 3.051 5.190 41.016", "Ge -2.740 5.657 49.113", "Ge 4.597 0.037 41.580", "Ge 4.655 5.844 46.004", "Ge 6.588 1.130 46.035", "Ge 0.219 2.417 53.758", "Ge 4.401 0.467 53.675", "Ge -0.199 2.610 43.571", "Ge 4.804 0.838 50.462", "Ge 5.526 3.372 41.502", "Ge 3.877 2.659 45.828", "Ge 3.012 3.385 50.022", "Ge 3.092 3.035 55.090", "Ge 2.286 0.831 43.646", "Ge 3.731 4.866 52.711", "Ge -1.474 4.986 54.065", "Ge 0.360 4.909 49.068", "H 1.716 6.843 54.083", "H 3.394 3.187 56.564", "H -2.091 4.352 55.297", "H -0.978 1.735 54.388", "O 2.319 3.895 40.071", "O -2.572 5.091 52.698", "O 0.729 1.682 52.252", "O 3.884 4.625 49.150", "O 1.149 6.408 49.457", "O -0.789 6.742 42.628", "O 0.906 0.185 49.966", "O 1.033 1.671 42.746", "O 4.045 0.384 51.962", "O 5.051 1.705 41.415", "O 0.356 4.739 47.329", "O -0.219 1.980 46.969", "O 1.894 5.946 42.100", "O -1.057 3.610 42.450", "O 4.984 1.532 46.607", "O 1.298 3.554 49.700", "O 4.349 2.134 54.256", "O 3.399 2.016 44.284", "O 6.382 1.605 50.666", "O 2.485 2.900 46.859", "O 1.523 2.299 54.918", "O 4.719 4.168 45.519", "O -2.551 6.874 44.873", "O 3.276 3.492 51.751", "O 3.129 4.636 54.335", "O -0.948 6.601 54.472", "O 4.247 4.433 42.058", "O -2.077 3.918 39.911", "O 6.633 1.586 44.342", "O -1.274 4.900 49.711", "O 3.750 6.506 40.081", "O 3.683 1.842 49.569", "O 0.090 6.415 40.017", "O 0.609 3.620 44.761", "O 3.026 6.309 52.032", "O -0.063 4.128 53.464", "O 2.983 6.380 46.181", "O -2.445 6.084 47.457"], "doped": ["Ge 4.030 6.795 38.366", "Ge 2.109 3.573 38.370", "Ge -1.956 3.455 38.259", "Ge 0.060 6.889 38.349", "Ge 0.058 4.609 37.509", "Ge 4.093 4.575 37.375", "Ge 6.083 1.103 37.593", "Ge 2.027 1.162 37.783", "Ge 0.049 4.585 35.069", "Ge 4.060 4.598 34.971", "Ge 6.063 1.120 35.125", "Ge 2.038 1.134 35.247", "Ge 4.036 2.249 34.291", "Ge 2.035 5.771 34.246", "Ge -1.946 5.796 34.285", "Ge 0.052 2.260 34.297", "Ge 4.042 2.262 31.830", "Ge 2.038 5.769 31.797", "Ge -1.959 5.783 31.825", "Ge 0.046 2.271 31.837", "Ge 4.053 6.919 30.991", "Ge 2.043 3.441 31.008", "Ge 6.056 3.445 31.042", "Ge 0.036 6.920 30.967", "Ge 4.048 6.923 28.536", "Ge 2.039 3.444 28.547", "Ge 6.053 3.447 28.570", "Ge 0.032 6.924 28.519", "Ge 0.028 4.601 27.725", "Ge 4.047 4.603 27.729", "Ge 6.054 1.137 27.723", "Ge 2.036 1.134 27.712", "Ge 0.025 4.606 25.266", "Ge 4.043 4.607 25.269", "Ge 6.049 1.139 25.264", "Ge 2.032 1.136 25.256", "Ge 4.040 2.294 24.440", "Ge 2.032 5.770 24.451", "Ge -1.981 5.769 24.444", "Ge 0.025 2.295 24.436", "Ge 4.035 2.298 21.982", "Ge 2.028 5.773 21.990", "Ge -1.985 5.773 21.985", "Ge 0.021 2.298 21.979", "Ge 4.033 6.932 21.164", "Ge 2.027 3.459 21.163", "Ge 6.039 3.458 21.160", "Ge 0.020 6.933 21.165", "Ge 4.029 6.936 18.705", "Ge 2.023 3.462 18.704", "Ge 6.036 3.462 18.703", "Ge 0.016 6.937 18.706", "Ge 0.014 4.621 17.883", "Ge 4.027 4.621 17.882", "Ge 6.034 1.145 17.884", "Ge 2.021 1.145 17.885", "Ge 0.010 4.625 15.425", "Ge 4.024 4.625 15.424", "Ge 6.031 1.149 15.426", "Ge 2.017 1.149 15.427", "Ge 4.022 2.309 14.605", "Ge 2.015 5.785 14.604", "Ge -1.998 5.785 14.605", "Ge 0.009 2.309 14.605", "Ge 4.019 2.312 12.149", "Ge 2.012 5.788 12.148", "Ge -2.002 5.788 12.148", "Ge 0.005 2.312 12.149", "Ge 4.017 6.948 11.329", "Ge 2.010 3.472 11.329", "Ge 6.024 3.472 11.329", "Ge 0.003 6.948 11.329", "Ge 0.000 0.000 8.884", "Ge 2.007 3.476 8.884", "Ge -2.007 3.476 8.884", "Ge 4.014 0.000 8.884", "Ge 0.000 4.634 8.065", "Ge 4.014 4.634 8.065", "Ge 6.020 1.159 8.065", "Ge 2.007 1.159 8.065", "H 0.000 4.634 6.535", "H 4.014 4.634 6.535", "H 6.020 1.159 6.535", "H 2.007 1.159 6.535", "Ge 0.780 3.302 46.450", "Ge -0.232 0.702 51.175", "Ge 3.105 5.168 41.053", "Ge -2.747 5.664 49.106", "Ge 4.660 0.069 41.645", "Ge 4.640 5.840 46.006", "Ge 6.559 1.114 46.040", "Ge 0.219 2.417 53.758", "Ge 4.401 0.467 53.675", "Ge -0.250 2.582 43.555", "Ge 4.796 0.840 50.458", "Si 5.530 3.307 41.514", "Ge 3.847 2.656 45.834", "Ge 3.006 3.392 50.017", "Ge 3.092 3.035 55.090", "Ge 2.269 0.827 43.642", "Ge 3.730 4.867 52.710", "Ge -1.474 4.986 54.065", "Ge 0.351 4.913 49.057", "H 1.716 6.843 54.083", "H 3.394 3.187 56.564", "H -2.091 4.352 55.297", "H -0.978 1.735 54.388", "O 2.292 3.912 40.121", "O -2.572 5.091 52.699", "O 0.726 1.683 52.250", "O 3.880 4.626 49.140", "O 1.138 6.415 49.443", "O -0.748 6.748 42.662", "O 0.897 0.189 49.962", "O 1.006 1.660 42.738", "O 4.044 0.383 51.961", "O 5.051 1.761 41.573", "O 0.331 4.739 47.318", "O -0.254 1.982 46.964", "O 1.975 5.976 42.139", "O -1.174 3.525 42.439", "O 4.949 1.514 46.600", "O 1.292 3.564 49.696", "O 4.349 2.134 54.256", "O 3.344 2.039 44.291", "O 6.375 1.606 50.664", "O 2.445 2.905 46.851", "O 1.523 2.299 54.918", "O 4.704 4.158 45.539", "O -2.581 6.848 44.845", "O 3.273 3.496 51.746", "O 3.129 4.636 54.335", "O -0.948 6.601 54.472", "O 4.344 4.338 41.976", "O -2.072 3.689 40.004", "O 6.612 1.537 44.341", "O -1.282 4.907 49.705", "O 3.821 6.476 40.117", "O 3.674 1.846 49.567", "O 0.164 6.466 40.071", "O 0.540 3.614 44.742", "O 3.024 6.309 52.031", "O -0.063 4.128 53.464", "O 2.966 6.368 46.199", "O -2.454 6.099 47.451"]}, "run_times": ["r²SCAN relaxation in our DFT code, 12 runs (145 atoms): 260 to 928 s each on 16 vCPUs (AMD EPYC).", "search of the dopant's sites with the learned potential PET-MAD (145 atoms): 700 s on 16 vCPUs (AMD EPYC).", "r²SCAN single point in our DFT code, 9 runs (145 atoms): 308 to 408 s each on 32 vCPUs (AMD EPYC, Intel Xeon).", "HSE06 single point in our DFT code, 4 runs (145 atoms): 194 to 331 s each on 60 vCPUs (AMD EPYC, Intel Xeon).", "r²SCAN single point in our DFT code, 8 runs (145 atoms): 71 to 198 s each on 16 vCPUs (AMD EPYC).", "HSE06 single point in our DFT code, 4 runs (145 atoms): 131 to 138 s each on 32 vCPUs (AMD EPYC).", "r²SCAN band edges of a bulk crystal in our DFT code, 2 runs (2 atoms): 4 to 6 s each on 16 vCPUs (AMD EPYC).", "HSE06 band edges of a bulk crystal in our DFT code (2 atoms): 6 s on 16 vCPUs (AMD EPYC)."]}